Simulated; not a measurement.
{"formula": "SrAu6Bi2", "space_group": "Immm", "property": "Mössbauer parameters", "of": {"nucleus": "197Au"}, "method": {"name": "r²SCAN", "program": "dft", "known_error": "Those of linear gold(I) were 11 to 38% too small, and those of square-planar gold(III) up to 1.9 mm/s off, most of all where the measured one is near zero."}, "notes": ["Spin–orbit coupling is left out, which can move the gradients at and beside Au and Bi. In our tests it moved some heavy elements' by next to nothing, and Bi's in Bi₂Se₃ by over half.", "The line was fitted to shifts from −1.47 to +2.45 mm/s, so one outside that range may be further off."], "structure": {"cell": {"a": 4.098, "b": 7.552, "c": 14.02}, "sites": [["Sr", "2a", 0, 0, 0], ["Au", "4h", 0, 0.1882, 0.5], ["Au", "8l", 0, 0.3126, 0.3202], ["Bi", "4j", 0.5, 0, 0.3578]], "relaxed_in": "r²SCAN", "starting_structure": "a calculated one from the Alexandria database"}, "values": {"sites": {"Au1": {"isomer_shift_mm_per_s": null, "quadrupole_splitting_mm_per_s": -2.97, "Vzz_1e21_V_per_m2": -26.5, "asymmetry": 0.58, "Vzz_axis": "along c"}, "Au2": {"isomer_shift_mm_per_s": null, "quadrupole_splitting_mm_per_s": -1.86, "Vzz_1e21_V_per_m2": -16.3, "asymmetry": 0.68, "Vzz_axis": "towards a neighbouring Bi"}}}, "ground_state": {"method": "r²SCAN", "program": "dft", "energy_above_hull_meV_per_atom": 105, "magnetic_order": "none"}, "notes_on_the_results": {"notes": ["The parameters are for atoms at rest. Velocities are for the γ ray of 77.3 keV. The splitting has the sign of eQVzz, for the ground level's tabulated quadrupole moment Q of +547 mb (Stone, IAEA, INDC(NDS)-0833, 2021). A site's number counts its element's sites in the structure's order.", "At Au1 the isomer shift comes out as +3.92 mm/s.", "At Au2 the isomer shift comes out as +2.10 mm/s.", "By Löwdin's projections in the DFT code, Au1's d orbitals hold 9.71 electrons, and dxy + dx²−y² − (dxz + dyz)/2 − dz² is +0.04, with z along the axis of Vzz; Au2's d orbitals hold 9.74 electrons, and dxy + dx²−y² − (dxz + dyz)/2 − dz² is +0.08, with z along the axis of Vzz. These counts move charge from anions to cations, so they compare only between sites with like neighbours, and to about 0.03 electron. A positive imbalance makes Vzz more positive, but uneven p orbitals, which aren't counted, often outweigh it.", "The isomer shift is against a source in Pt, from the density at the nucleus by a straight line that is fitted to the measured shifts of 12 sites. It misses those by nearly a fifth of their range, so the shift isn't given as a value."]}, "run_times": {"this_property": ["r²SCAN single point with electric field gradients (9 atoms, 1,920 k-points): 26 s on 16 vCPUs (Intel Xeon).", "r²SCAN single point with electric field gradients on a coarser k-mesh as a check (9 atoms, 960 k-points): 59 s on 4 vCPUs (Intel Xeon).", "r²SCAN single point (9 atoms, 432 k-points): 56 s on 4 vCPUs (Intel Xeon).", "Together these used 15 vCPU-minutes."]}}